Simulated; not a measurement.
{"formula": "ZrCo4Zn", "space_group": "F-43m", "property": "surface energy and work function", "of": {"face": "(1 0 0)", "termination": "half a plane of Zn, with 2 Co at 0.85 Å beneath it as cut"}, "method": {"name": "r²SCAN on a slab", "program": "dft", "known_error": "In our r²SCAN tests on four faces of Fe and Ni, work functions were 0.25 to 1.0 eV too low, and Fe's mean surface energy matched measurement; other magnets' are untested."}, "notes": ["The slab was started in the crystal's magnetic order, and no other was tried at the face.", "The surface stress is rough: in our test on one face of a metal, it went from 0.8 to 1.9 N/m with the mesh and the thickness.", "The moments are sizes, for each element's outermost atoms, however deep those lie. Each is within a sphere whose radius is about 0.4 of its atom's shortest bond, so a change in that bond at the face changes the value by that alone.", "The cut leaves half of one plane on each side, and a face that ends in a whole plane can have very different values.", "The cut breaks 26.1 Co–Zn (2.81 Å), 17.4 Co–Co (2.39 Å), 17.4 Zr–Co (2.81 Å) and 8.7 Zr–Zn (2.94 Å) bonds per nm², for the two new faces together.", "The slab is bare and stoichiometric. A learned potential (PET-OMat) chose its cut and starting positions, from which r²SCAN relaxed it. A reconstruction may have been missed, and no other thickness was tried.", "The remaining notes are on the crystal's structure and ground state.", "r²SCAN puts the magnetic metals Cr, Fe and Co too low in energy beside many of their compounds, so one that has been made can seem unstable, most of all where that element is among its competing phases.", "r²SCAN can give a metal moments that are too large, or that the real one lacks, and can choose the wrong order."], "structure": {"cell": {"a": 6.778}, "sites": [["Zr", "4a", 0, 0, 0], ["Co", "16e", 0.6252, 0.6252, 0.6252], ["Zn", "4c", 0.25, 0.25, 0.25]], "relaxed_in": "r²SCAN", "starting_structure": "a calculated one, made by putting other elements into a structure from the Materials Project or the Crystallography Open Database and relaxing it with the learned potential PET-OMat", "slab": {"atoms": 48, "thickness_A": 13.6, "surface_cell": {"a": 6.78, "b": 6.78, "gamma": 90.0}}}, "values": {"surface_energy_J_per_m2": 2.22, "work_function_eV": 4.49, "tensile_surface_stress_averaged_over_directions_N_per_m": 2.3, "outer_atoms_move_out_from_slab_middle_A": {"Zn": -0.27}, "moment_within_spheres_of_topmost_atoms_μB": {"Co": 1.8, "Zr": 0.43}, "their_moment_within_spheres_in_the_crystal_μB": {"Co": 1.68, "Zr": 0.4}}, "ground_state": {"method": "r²SCAN", "program": "dft", "energy_above_hull_meV_per_atom": 14, "magnetic_order": "ferromagnetic"}, "notes_on_the_results": {"notes": ["Another cut of this face gives 2.26 J/m², as the mean of its two sides."]}, "run_times": {"this_property": ["The learned potential PET-OMat, first guess at the structure, which DFT may not use (6 atoms): 14 s on 4 vCPUs (Intel Xeon).", "The learned potential PET-OMat, screening and relaxations of candidate slabs, 3 runs (at most 96 atoms): from 38 s (1 face) to 84 s (7 faces) on 16 vCPUs (Intel Xeon), summing to 2.7 min.", "r²SCAN relaxation in a fixed cell, 3 runs (spin-polarised, cell with vacuum): from 45 s (18 atoms, 64 k-points, 5 steps) to 7.2 min (36 atoms, 40 k-points, 9 steps) on 16 vCPUs, summing to 11 min.", "r²SCAN single point, 5 runs (spin-polarised): from 30 s (18 atoms, 144 k-points, cell with vacuum) to 6.6 min (36 atoms, 84 k-points, cell with vacuum) on 16 vCPUs, summing to 13 min.", "r²SCAN single point (6 atoms, 2,448 k-points, spin-polarised): 1.9 min on 4 vCPUs (Intel Xeon 6975P-C).", "r²SCAN relaxation in a fixed cell, 3 runs (spin-polarised, cell with vacuum): from 65 s (24 atoms, 64 k-points, 4 steps) to 11 min (30 atoms, 48 k-points, 13 steps) on 16 vCPUs, summing to 16 min.", "r²SCAN single point, 4 runs (spin-polarised): from 85 s (24 atoms, 144 k-points, cell with vacuum) to 6.7 min (30 atoms, 96 k-points, cell with vacuum) on 16 vCPUs, summing to 14 min.", "r²SCAN single point (6 atoms, 2,880 k-points, spin-polarised): 3.7 min on 4 vCPUs (Intel Xeon).", "Together these used 16 vCPU-hours.", "These runs were for 6 cuts of its faces together."]}}